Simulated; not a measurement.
{"formula": "PtTe", "space_group": "R-3m", "property": "relaxed structure and ground state", "method": {"name": "r²SCAN0", "program": "dft", "in_general": "The crystal is relaxed with density functional theory in a plane-wave PAW code, using r²SCAN0, a hybrid of r²SCAN with a quarter of exact exchange, with spin. DFT starts from a learned potential's guess (PET-MAD or PET-OMat) where that lies near the starting structure, and from the starting structure too where the guess goes far. A few collinear magnetic orders are tried wherever a moment survives, and the relaxation keeps the starting symmetry unless such an order lowers it. All this is at 0 K, for perfectly ordered crystals, without zero-point energy, spin–orbit coupling, a Hubbard U or long-range dispersion forces. Here r²SCAN relaxes each crystal first and searches its magnetic orders. r²SCAN0 then relaxes it again on a coarser k-mesh, and its energy is corrected to the usual mesh by the change that r²SCAN shows between the two. In HSE06, where we tested it, that leaves an error of about 2 meV per atom in an insulator, and up to 20 in a metal. Where both functionals give a crystal no moments and a gap of over 0.15 eV, and r²SCAN shows that the coarser mesh displaces its structure, that is corrected in the same way."}, "notes": ["r²SCAN0 began from r²SCAN's result, and ran on a coarser k-mesh. Its energy is corrected to the usual mesh by the change that r²SCAN shows between the two, which in a metal leaves it uncertain by 5 to 20 meV per atom."], "caution": "Some of these results are doubtful; see the notes after them.", "values": {"volume_Å3_per_atom": 22.99, "density_g_per_cm3": 11.65, "band_gap_eV": 0.0, "magnetic_order": "none"}, "structure": {"cell": {"a": 3.966, "c": 20.252}, "sites": [["Pt", "6c", 0, 0, 0.1307], ["Te", "6c", 0, 0, 0.4047]], "relaxed_in": "r²SCAN0", "starting_structure": "a measured one from the Crystallography Open Database", "before_relaxation": {"space_group": "R-3m", "cell": {"a": 3.963, "c": 19.98}, "sites": [["Pt", "6c", 0, 0, 0.13], ["Te", "6c", 0, 0, 0.402]]}}, "measured": ["Measured at an unlisted temperature: a = 3.963 Å and c = 19.980 Å (Zeitschrift für Kristallographie 193, 217, 1990; COD 8104022). The relaxed volume is 1.5% larger. In the measured cell, the relaxed fractional coordinates put every atom within 0.06 Å of its measured place."], "notes_on_the_results": {"notes": ["Relaxed PtTe: space group R-3m, 4 atoms in the primitive cell, 22.99 Å³ per atom, 11.65 g/cm³", "Neighbours: Pt has 3 Te at 2.59 Å and 3 Pt at 2.71 Å. Te has 3 Pt at 2.59 Å.", "The strongest bonds, judged by their lengths, form layers, and the shortest contact between those is Te–Te at 3.69 Å.", "Formation energy: −0.509 eV per atom, from fcc Pt (space group Fm-3m; taken without spin, since in our test a weakly magnetic state that lay 0.09 eV per atom lower on a coarse k-mesh couldn't be kept through a relaxation) and trigonal Te (space group P3_121).", "Magnetism: no moments. No lower state with moments came from a search in r²SCAN, or from a start with high spins in r²SCAN0. r²SCAN0 wasn't started with opposed spins, with which it often opens a gap in a salt whose d levels are partly filled. So such a state may lie lower.", "r²SCAN had relaxed the crystal to 23.62 Å³ per atom.", "Band gap (r²SCAN0): none, so it is a metal."], "on_the_method": {"caveats": ["Formation energy: −0.509 eV per atom, from fcc Pt (space group Fm-3m; taken without spin, since in our test a weakly magnetic state that lay 0.09 eV per atom lower on a coarse k-mesh couldn't be kept through a relaxation) and trigonal Te (space group P3_121)."]}}, "run_times": {"this_calculation": ["r²SCAN single point, 6 runs (4 atoms): from 4 s (108 k-points, spin-polarised) to 13 s (2,704 k-points) on 4 vCPUs (AMD EPYC), summing to 40 s.", "r²SCAN relaxation (4 atoms, 500 k-points, 8 steps): 10 s on 4 vCPUs (AMD EPYC).", "r²SCAN relaxation (4 atoms, 2,704 k-points, 5 steps): 12 s on 16 vCPUs (AMD EPYC).", "r²SCAN+U single point, 8 runs: from 6 s to 13 s (both of those: 4 atoms, 392 k-points, spin-polarised, light settings) on 4 vCPUs (AMD EPYC), summing to 72 s.", "r²SCAN+U single point, 4 runs (spin-polarised): from 5 s (8 atoms, 196 k-points, light settings) to 9 s (4 atoms, 2,704 k-points) on 16 vCPUs (AMD EPYC), summing to 27 s.", "r²SCAN0 single point, 4 runs (4 atoms, 256 k-points): from 35 s to 1.7 min (spin-polarised) on 16 vCPUs, summing to 4.2 min.", "PBEsol+U single point (4 atoms, 32 k-points, spin-polarised): 4 s on 4 vCPUs (AMD EPYC).", "r²SCAN0 relaxation (4 atoms, 256 k-points, 8 steps): 3.0 min on 16 vCPUs (AMD EPYC).", "Together these used 2.3 vCPU-hours."]}}